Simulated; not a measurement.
{"formula": "UBr3Cl", "space_group": "C2/m", "property": "band gap", "method": {"name": "HSE06, without phonons or spin–orbit coupling", "program": "dft", "known_error": "We have no test on such magnets, and in our tests on four magnetic dioxides of actinides HSE06 missed the measured gap by 0.3 eV on average."}, "notes": ["Spin–orbit coupling, which is left out, splits a partly filled f shell, and may change this gap markedly.", "The remaining notes are on the crystal's structure and ground state.", "A partly filled 5f shell has several states in r²SCAN, and a calculation can end in one that is up to 0.1 eV per atom above the lowest, with another gap and another ranking of the magnetic orders.", "The ground state's moments on uranium are the spins alone, without the orbital moments that spin–orbit coupling brings. The real moments on uranium, and their order, may be quite different, or they may vanish.", "r²SCAN puts the filled 5f levels of uranium too high and the empty ones too low, so the real gap may be much wider than r²SCAN's, as it was by 1.5 to 2 eV in our tests of three dioxides.", "r²SCAN+rVV10 can choose the wrong magnetic order, or give one to a crystal that really has none."], "caution": "The crystal's structure or ground state is in some doubt; see the notes after the results.", "values": {"band_gap_eV": 2.67, "gap_type": "direct", "valence_top_at": "Γ", "conduction_bottom_at": "Γ", "least_direct_gap_eV": 2.67, "band_gap_with_spin_orbit_eV": null}, "structure": {"cell": {"a": 10.831, "b": 8.806, "c": 6.953, "beta": 96.14}, "sites": [["U", "4i", 0.1938, 0, 0.439], ["Br", "4i", 0.328, 0, 0.1423], ["Br", "8j", 0.1308, 0.3067, 0.3282], ["Cl", "4i", 0.0586, 0, 0.7376]], "relaxed_in": "r²SCAN+rVV10", "starting_structure": "a calculated one, made by putting other elements into a structure from the Materials Project or the Crystallography Open Database and relaxing it with the learned potential PET-OMat"}, "ground_state": {"method": "r²SCAN+rVV10", "program": "dft", "energy_above_hull_meV_per_atom": 17, "band_gap_eV": 0.87, "band_gap_with_spin_orbit_eV": 0.73, "magnetic_order": "ferromagnetic", "kind_of_order_is_decided_in_this_method": false}, "notes_on_the_results": {"notes": ["Both edges belong to the majority spin.", "HSE06 with spin–orbit coupling isn't set up here for magnets. The change that the coupling makes in r²SCAN+rVV10 would leave a gap of 2.53 eV, but what it does to this partly filled shell there needn't hold in HSE06.", "The remaining notes are on the crystal's structure and ground state.", "The magnetic order is undecided, since the lowest states are too close to rank with confidence.", "The gap depends on the order: in r²SCAN+rVV10 and on the same k-points, another state, with opposed spins and no net moment, has a gap that is 0.06 eV wider."]}, "run_times": {"this_property": ["HSE06 single point with band energies, 2 runs (10 atoms, 3×3×3 k-mesh, bands at 5 k-points, spin-polarised): 3.6 to 3.7 min each on 16 vCPUs (AMD EPYC).", "PBEsol+U single point, 3 runs (10 atoms, 12 k-points, spin-polarised): 12 to 45 s each on 4 vCPUs (AMD EPYC), summing to 90 s.", "PBEsol+U search for the lowest filling of the orbitals (10 atoms, 12 k-points, spin-polarised, light settings): 3.1 min on 4 vCPUs (AMD EPYC).", "Together these used 2.3 vCPU-hours."]}}